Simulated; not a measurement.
{"molecule": "TeO2(OH)2", "what": "The cross section and rate for the ionisation of dihydroxodioxotellurium by electrons, with its polarisability, in the gas", "formula": "H2O4Te", "ligands": {"OH": "hydroxo"}, "about": "Each species is calculated as one molecule in vacuum, in its lowest form found. Molecules are chosen to fill series, and some have never been made.", "series": ["The ions of MO2(OH)2, in the gas", "The ions of TeO2X2, in the gas", "The ions of TeOₙ(OH)2, in the gas", "The ions of TeO2(OH)ₙ, in the gas"], "method": {"structure": "The lowest form found of the neutral, a singlet, from starts that the learned potential OrbMol-v2 proposed. It was relaxed in ωB97X-D3(BJ), in PySCF.", "cross_section": "The binary-encounter-Bethe (BEB) model of Kim and Rudd (Phys. Rev. A 50, 3954), a formula with no fitted constant, on the binding and kinetic energies of Hartree–Fock orbitals from PySCF 2.15.1. Those are in def2-TZVP. The level with the largest share (74%) of the orbital that ωB97X-D3(BJ)'s ion lacks is moved to ωB97M-V's vertical ionisation energy, as is any that lies above that, and the others keep Hartree–Fock's energies, which are often too deep. The rates depend strongly on those levels, so they're rougher than the peak. It's the total over all the ions that a collision gives, but leaves out excitation followed by autoionisation. Orbitals of like energies are listed together. Atoms beyond Ne have that basis uncontracted, and SBKJC core potentials, after Huo and Kim (Chem. Phys. Lett. 319, 576). Ionisation from those cores is left out.", "on_G₀W₀'s_levels": "The same sum, on ωB97X-D3(BJ)'s orbitals in that basis, with their binding energies from PySCF's G₀W₀ (density-fitted, by analytic continuation), and with no level moved. Each estimates a band of the photoelectron spectrum, without spin–orbit coupling, though beyond about 20 eV a real band often breaks up into satellites. Levels that DFT puts deeper than 40 eV only keep DFT's energies, and are marked so. A level's make-up is Löwdin's, in the free atoms' orbitals.", "dipole_and_polarisability": "ωB97M-V without its VV10 term, in PySCF, with all electrons in x2c-TZVPPall and diffuse functions. The polarisability is the electronic part alone, from the dipole in small static fields."}, "checks_against_measurements": ["On 13 measured peak cross sections of main-group molecules (etchants, CO2 and halides of Si, Ga, Ge and Sn), BEB on Hartree–Fock's levels is off by a mean of 1.54 Å² (20.6%), and it misses the limits that were set beforehand (20% in values, 50% in their differences, and 85% of those with the right sign). Its mean signed error is -9.8%, and its largest is 3.71 Å². Its differences between related molecules are 38% off, and 10 of the 11 that are clearly not zero have the right sign. On those 13, BEB on G₀W₀'s levels is off by 22.7%, and misses the limits too. On 7 more (alcohols, oxides of nitrogen and C2H2), which are too few to judge, the two are off by 12.5% and 20.6%, or 16.1% and 19.5% with a rough value for SiMe4.", "The rates, and the cross sections away from the peak, aren't checked.", "On 240 measured photoelectron bands up to 20 eV, of 50 small closed-shell molecules with no metal (matched in order), G₀W₀ is off by a mean of 0.24 eV (1.6%) and at most 1.0 eV, which passes the limit of 3% that was set beforehand. On 58 measured first bands of closed shells, many with heavy atoms, G₀W₀ is off by a mean of 0.15 eV (1.3%) and at most 0.5 eV, which passes the limit of 3% that was set beforehand. Radicals' aren't checked.", "On 16 measured polarisabilities (of hydrides, halides, three metallocenes and OsO4), ωB97M-V is off by a mean of 0.31 Å³ (3.6%), which passes the limit of 6% that was set beforehand, as do its trends. It had no case like this one, so this counts as unchecked."], "vertical_ionisation_energy_eV": {"ωB97M-V": 11.7, "PBE0-D3(BJ)": 11.45, "r²SCAN-D4": 11.28, "B2GP-PLYP-D3(BJ)": 11.82, "CCSD(T)": 11.8}, "Hartree–Fock_orbitals_[binding_eV,kinetic_eV,electrons]": [[13.5, 59.7, 2, "moved to the ionisation energy"], [13.9, 59.0, 6], [15.0, 58.3, 2], [15.8, 57.9, 4], [17.2, 52.2, 2], [17.8, 51.1, 2], [19.1, 54.0, 2], [20.6, 48.9, 2], [23.5, 44.1, 2], [35.0, 73.8, 2], [35.8, 69.5, 2], [38.0, 72.7, 2], [39.1, 63.6, 2], [560.9, 794.6, 8]], "BEB_cross_section_Å²": {"12 eV": 0.0177, "15 eV": 0.341, "20 eV": 1.82, "30 eV": 4.71, "50 eV": 7.65, "70 eV": 8.74, "100 eV": 9.05, "200 eV": 7.83, "500 eV": 4.91, "1000 eV": 3.06}, "its_peak": {"eV": 96, "Å²": 9.05}, "BEB_rate_coefficient_for_Maxwellian_electrons_m³_per_s": {"kT = 2 eV": {"value": 5.6e-17, "with_the_methods'_highest_and_lowest_ionisation_energies": [5.4e-17, 6.4e-17]}, "kT = 3 eV": {"value": 7e-16, "with_the_methods'_highest_and_lowest_ionisation_energies": [6.9e-16, 7.5e-16]}, "kT = 5 eV": {"value": 6.5e-15, "with_the_methods'_highest_and_lowest_ionisation_energies": [6.5e-15, 6.8e-15]}, "kT = 10 eV": {"value": 4.5e-14, "with_the_methods'_highest_and_lowest_ionisation_energies": [4.5e-14, 4.6e-14]}}, "on_G₀W₀'s_levels": {"G₀W₀_levels_[binding_eV,kinetic_eV,electrons,make-up]": [[12.0, 61.0, 4, "98% O 2p"], [12.4, 60.2, 4, "95% O 2p"], [13.5, 63.6, 2, "96% O 2p"], [14.1, 58.3, 4, "90% O 2p"], [15.4, 53.0, 2, "78% O 2p"], [16.0, 51.7, 2, "74% O 2p"], [17.3, 55.1, 2, "66% O 2p"], [19.0, 49.4, 2, "71% O 2p"], [21.4, 47.4, 2, "48% O 2p, 22% Te 5s"], [29.4, 74.4, 2, "78% O 2s"], [30.3, 69.1, 2, "74% O 2s"], [32.7, 73.2, 2, "75% O 2s"], [33.6, 60.3, 2, "64% O 2s"], [524.2, 793.9, 8, "100% O 1s", "DFT's"]], "BEB_cross_section_Å²": {"12 eV": 0.0041, "15 eV": 0.77, "20 eV": 2.79, "30 eV": 6.07, "50 eV": 9.32, "70 eV": 10.4, "100 eV": 10.6, "200 eV": 9.03, "500 eV": 5.6, "1000 eV": 3.47}, "its_peak": {"eV": 90, "Å²": 10.6}, "BEB_rate_coefficient_for_Maxwellian_electrons_m³_per_s": {"kT = 2 eV": 1e-16, "kT = 3 eV": 1.2e-15, "kT = 5 eV": 9.6e-15, "kT = 10 eV": 6e-14}, "agreement": "Its first level, at 11.92 eV, is 2% above ωB97M-V's vertical ionisation energy. Its peak is 18% above that on Hartree–Fock's levels, and its rate at kT = 3 eV is 66% above theirs."}, "in_ωB97M-V": {"dipole_moment_D": 2.53, "mean_polarisability_Å³": 7.78}, "atoms_in_ωB97X-D3(BJ)_Å": "Te 0.000 0.000 0.000; O 0.717 1.343 0.892; O -1.708 -0.410 -0.164; O 0.884 -1.558 0.609; H 1.660 -1.311 1.132; O 0.687 0.079 -1.761; H 0.044 -0.295 -2.380", "run_times": ["ωB97X-D3(BJ) relaxations of a neutral species, with its vibrations, and its single points in four functionals and with spin–orbit coupling, and its ions at that structure, its Hartree–Fock orbitals and its dipole in small fields, in PySCF (7 atoms): 519 s on 4 vCPUs (AMD EPYC).", "ωB97X-D3(BJ) single points of a neutral and its cation, with the neutral's Hartree–Fock orbitals and G0W0 levels, in PySCF (7 atoms): 52 s on 4 vCPUs (AMD EPYC)."]}